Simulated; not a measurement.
{"formula": "ZrMn6Si6", "space_group": "P6/mmm", "property": "orbital make-up of the electronic states", "method": {"name": "r²SCAN, with Löwdin's projections of the states", "program": "our DFT code", "known_error": "In our tests on 61 crystals, our DFT code and VASP agreed within 0.05 eV on a centre and 1 point on a share nine times in ten, but another choice of orbitals often changes a share by 10 to 60% of itself, and typically moves a centre by 0.1 eV, or by 0.3 for an early metal's d and 0.7 for a metal's p."}, "notes": ["Our DFT code projects the states on free atoms' orbitals, made orthogonal by Löwdin's method, and our own script averages over energy, so counts and shares are approximate.", "A shell's centre is the mean energy of the middle 80% of its filled states, over all its element's atoms, and its marks are the means around their 10% and 90% points. Its count includes its share of the bonds, so a formally empty shell has one too.", "Energies are from the Fermi level, and states are counted down to −12 eV, or −17 for Zr 4d and Si 3p. A shell may have gaps between its marks, so its centre is a mean and needn't be a level. Weight in a distant band can pull a mark far out, and the centre too.", "Densities of states are of both spins, and are converged to about 5%, except beside narrow peaks and in dips. Those at the Fermi level are averaged over about 0.1 eV, so beside a steep edge they take in its tail.", "The rest of the states lies in shells that aren't named, such as most elements' outer s, or in no orbital, as between the atoms. Most metals' empty p shells aren't projected on, so their neighbours' counts and shares take in part of that weight.", "The remaining notes are on the crystal's structure and ground state.", "r²SCAN can give a metal moments that are too large, or that the real one lacks, and can choose the wrong order."], "structure": {"cell": {"a": 4.973, "c": 7.876}, "sites": [["Zr", "1a", 0, 0, 0], ["Mn", "6i", 0.5, 0, 0.2499], ["Si", "2c", "1/3", "2/3", 0], ["Si", "2d", "1/3", "2/3", 0.5], ["Si", "2e", 0, 0, 0.3458]], "relaxed_in": "r²SCAN", "starting_structure": "a calculated one, made by putting other elements into a structure from the Materials Project or the Crystallography Open Database and relaxing it with the learned potential PET-OMat"}, "values": {"filled_shells": {"Zr 4d": {"electrons_per_atom": 3.3, "centre_eV": -2.95, "lower_mark_eV": -7.4, "upper_mark_eV": -0.8}, "Mn 3d": {"electrons_per_atom": 5.9, "centre_eV": -2.28, "lower_mark_eV": -4.8, "upper_mark_eV": -0.8}, "Si 3p": {"electrons_per_atom": 2.9, "centre_eV": -4.01, "lower_mark_eV": -8.0, "upper_mark_eV": -1.4}}, "states_at_the_fermi_level_per_eV_per_atom": 0.23, "mean_states_per_eV_per_atom_in_ranges_from_the_fermi_level": {"−1.5 to 0 eV": 0.84, "−0.3 to 0 eV": 0.21, "0 to 0.3 eV": 0.36, "0 to 1.5 eV": 0.52}, "shares_at_the_fermi_level_percent": {"Mn 3d": 63, "Si 3p": 16, "Zr 4d": 13, "the rest": 8}, "states_at_the_fermi_level_per_eV_per_atom_of_its_element": {"Zr 4d": 0.37, "Mn 3d": 0.31, "Si 3p": 0.082}}, "ground_state": {"method": "r²SCAN", "program": "our DFT code", "energy_above_hull_meV_per_atom": 3, "magnetic_order": "antiferromagnetic"}, "notes_on_the_results": {"notes": ["Within 1.5 eV of the Fermi level the density of states, per eV and atom and averaged over about 0.1 eV, is highest (1.79) at −1.25 eV. It stays above half of that from −1.58 to −0.93 eV, which reaches beyond those 1.5 eV. Within 1.5 eV of the Fermi level it is lowest (0.20) at −0.25 eV."]}, "run_times": {"this_property": ["Our DFT code, r²SCAN single point with density of states (26 atoms, 192 k-points, 1,125-point k-mesh for the density of states, spin-polarised): 46 s on 16 vCPUs (AMD EPYC)."]}}